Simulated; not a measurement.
{"formula": "HfAl3", "space_group": "I4/mmm", "property": "relaxed structure and ground state", "method": {"name": "optB88-vdW", "program": "VASP 6.6.1", "in_general": "The crystal is relaxed with density functional theory in VASP, a plane-wave PAW code, using optB88-vdW, a nonlocal van der Waals functional, with spin. DFT starts from a learned potential's guess (PET-MAD or PET-OMat) where that lies near the starting structure, and from the starting structure too where the guess goes far. A few collinear magnetic orders are tried wherever a moment survives, and the relaxation keeps the starting symmetry unless such an order lowers it. All this is at 0 K, for perfectly ordered crystals, without zero-point energy, spin–orbit coupling or a Hubbard U. VASP gives the energies, forces and stresses, and our own optimiser moves the atoms and the cell, with the stress corrected for the finite cutoff."}, "values": {"volume_Å3_per_atom": 17.17, "density_g_per_cm3": 6.27, "formation_energy_eV_per_atom": -0.403, "band_gap_eV": 0.0, "magnetic_order": "none"}, "structure": {"cell": {"a": 3.996, "c": 17.204}, "sites": [["Hf", "4e", 0, 0, 0.1194], ["Al", "4c", 0, 0.5, 0], ["Al", "4d", 0, 0.5, 0.25], ["Al", "4e", 0, 0, 0.3756]], "relaxed_in": "optB88-vdW", "starting_structure": "a calculated one from the Materials Project", "before_relaxation": {"space_group": "I4/mmm", "cell": {"a": 3.97, "c": 17.086}, "sites": [["Hf", "4e", 0, 0, 0.1194], ["Al", "4c", 0, 0.5, 0], ["Al", "4d", 0, 0.5, 0.25], ["Al", "4e", 0, 0, 0.3751]]}}, "notes_on_the_results": {"notes": ["Relaxed HfAl₃: space group I4/mmm, 8 atoms in the primitive cell, 17.17 Å³ per atom, 6.27 g/cm³", "Neighbours: Hf has 12 Al (4 at 2.83, 4 at 2.87 and 4 at 3.01 Å) [cuboctahedron]. Al1 has 8 Al (4 at 2.83 and 4 at 2.93 Å) and 4 Hf at 2.87 Å [cuboctahedron]. Al2 has 8 Al (4 at 2.83 and 4 at 2.94 Å) and 4 Hf at 3.01 Å [cuboctahedron]. Al3 has 4 Hf at 2.83 Å and 8 Al (4 at 2.93 and 4 at 2.94 Å) [cuboctahedron]. The shortest Hf–Hf distance is 4.00 Å.", "Formation energy: −0.403 eV per atom, from hcp Hf (space group P6_3/mmc) and fcc Al (space group Fm-3m).", "Magnetism: no moments survive from a start with parallel spins.", "Band gap (optB88-vdW): none, so it is a metal. The density of states at the Fermi level, averaged over about 0.1 eV, is 0.27 per eV per atom."]}, "run_times": {"this_calculation": ["The learned potential PET-MAD, first guess at the structure, which DFT may not use (8 atoms): 7 s on 4 vCPUs (AMD EPYC).", "VASP, optB88-vdW single point, 2 runs (8 atoms): 23 s (75 k-points, spin-polarised, light settings) and 40 s (400 k-points) on 16 vCPUs.", "The learned potential PET-OMat, finite-difference Hessian to precondition DFT's relaxation, 2 runs (8 atoms): 9 to 11 s each on 4 vCPUs (AMD EPYC).", "VASP, optB88-vdW relaxation, 2 runs (8 atoms): 78 s (144 k-points, 4 steps) and 1.8 min (400 k-points, 3 steps) on 16 vCPUs.", "VASP, optB88-vdW single point with band energies (8 atoms, 400 k-points, bands at 87 k-points): 69 s on 16 vCPUs (AMD EPYC).", "Together these used 87 vCPU-minutes."]}}